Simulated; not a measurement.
{"formula": "Fe2RhPt", "space_group": "Pmmm", "property": "orbital make-up of the electronic states", "method": {"name": "r²SCAN, with Löwdin's projections of the states", "program": "our DFT code", "known_error": "In our tests on 61 crystals, our DFT code and VASP agreed within 0.05 eV on a centre and 1 point on a share nine times in ten, but another choice of orbitals often changes a share by 10 to 60% of itself, and typically moves a centre by 0.1 eV, or by 0.3 for an early metal's d and 0.7 for a metal's p."}, "notes": ["Our DFT code projects the states on free atoms' orbitals, made orthogonal by Löwdin's method, and our own script averages over energy, so counts and shares are approximate.", "A shell's centre is the mean energy of the middle 80% of its filled states, over all its element's atoms, and its marks are the means around their 10% and 90% points. Its count includes its share of the bonds, so a formally empty shell has one too.", "Energies are from the Fermi level, and states are counted down to −12 eV. A shell may have gaps between its marks, so its centre is a mean and needn't be a level. Weight in a distant band can pull a mark far out, and the centre too.", "Densities of states are of both spins, and are converged to about 5%, except beside narrow peaks and in dips. Those at the Fermi level are averaged over about 0.1 eV, so beside a steep edge they take in its tail.", "The rest of the states lies in shells that aren't named, such as most elements' outer s, or in no orbital, as between the atoms. Most metals' empty p shells aren't projected on, so their neighbours' counts and shares take in part of that weight.", "These states are calculated without spin–orbit coupling, which would split Pt 5d.", "The remaining notes are on the crystal's structure and ground state.", "r²SCAN puts the magnetic metals Cr, Fe and Co too low in energy beside many of their compounds, so one that has been made can seem unstable, most of all where that element is among its competing phases.", "r²SCAN can give a metal moments that are too large, or that the real one lacks, and can choose the wrong order."], "structure": {"cell": {"a": 2.793, "b": 3.463, "c": 5.595}, "sites": [["Fe", "2q", 0, 0, 0.2426], ["Rh", "1f", 0.5, 0.5, 0], ["Pt", "1h", 0.5, 0.5, 0.5]], "relaxed_in": "r²SCAN", "starting_structure": "a calculated one from the Alexandria database"}, "values": {"filled_shells": {"Fe 3d": {"electrons_per_atom": 6.4, "centre_eV": -3.79, "lower_mark_eV": -5.7, "upper_mark_eV": -1.2}, "Rh 4d": {"electrons_per_atom": 8.4, "centre_eV": -2.97, "lower_mark_eV": -5.5, "upper_mark_eV": -1.1}, "Pt 5d": {"electrons_per_atom": 9.0, "centre_eV": -4.07, "lower_mark_eV": -6.1, "upper_mark_eV": -1.7}}, "states_at_the_fermi_level_per_eV_per_atom": 0.54, "mean_states_per_eV_per_atom_in_ranges_from_the_fermi_level": {"−1.5 to 0 eV": 0.81, "−0.3 to 0 eV": 0.5, "0 to 0.3 eV": 0.52, "0 to 1.5 eV": 1.26}, "shares_at_the_fermi_level_percent": {"Fe 3d": 56, "Rh 4d": 18, "Pt 5d": 12, "the rest": 15}, "states_at_the_fermi_level_per_eV_per_atom_of_its_element": {"Fe 3d": 0.6, "Rh 4d": 0.39, "Pt 5d": 0.25}}, "ground_state": {"method": "r²SCAN", "program": "our DFT code", "energy_above_hull_meV_per_atom": 23, "magnetic_order": "antiferromagnetic"}, "notes_on_the_results": {"notes": ["Within 1.5 eV of the Fermi level the density of states, per eV and atom and averaged over about 0.1 eV, is highest (2.33) at +1.20 eV. It stays above half of that from +0.58 to +1.38 eV. Within 1.5 eV of the Fermi level it is lowest (0.42) at +0.35 eV."]}, "run_times": {"this_property": ["Our DFT code, r²SCAN single point with density of states (8 atoms, 448 k-points, 2,700-point k-mesh for the density of states, spin-polarised): 45 s on 16 vCPUs (Intel Xeon)."]}}